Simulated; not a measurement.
{"formula": "C9H11MnN9O2", "space_group": "C2/c", "property": "magnetocrystalline anisotropy and orbital moments", "method": {"name": "r²SCAN with spin–orbit coupling, in the projected form, by second variation", "program": "dft", "known_error": "On insulators with first-row d³ or high-spin d⁵ ions in our tests, it missed the measured anisotropy by up to 0.35 meV per magnetic atom. On eight of those in the DFT code, second variation missed by up to 0.13 meV, which was half of that crystal's measured value, and gave the wrong sign for one with a tiny anisotropy. r²SCAN has no unique form for spins that can tilt. On 60 random magnets with small cells, in the DFT code but with older PAW data and coarser k-meshes, the spin–orbit part in its multicollinear form, which we trust less, differed from the projected form's by a median of 21%, and had the other sign for 6. In the projected form, second variation came within 10% of self-consistent runs for 56 of the 58 of those that had both."}, "notes": ["These values belong to the calculated collinear order, which may well not be the real one, and another order would have others.", "The anisotropy is for 0 K, and includes the dipolar energy.", "An element's sites are numbered as they come in the structure.", "The remaining notes are on the crystal's structure and ground state.", "r²SCAN makes azides too stable beside N₂. So an azide can seem stable though the real one would release energy by giving off N₂.", "Without a U, the gap in r²SCAN+rVV10 of a compound with moments on an open d shell can be several times too narrow.", "r²SCAN+rVV10 can choose the wrong magnetic order, or give one to a crystal that really has none."], "caution": "Some of these results are doubtful; see the notes after them.", "structure": {"cell": {"a": 17.115, "b": 11.692, "c": 6.374, "beta": 106.22}, "sites": [["Mn", "4e", 0, 0.0697, 0.25], ["C", "4e", 0, 0.5015, 0.25], ["C", "8f", 0.0679, 0.323, 0.2527], ["C", "8f", 0.0706, 0.442, 0.2567], ["C", "8f", 0.1386, 0.2533, 0.2446], ["C", "8f", 0.2174, 0.3079, 0.2494], ["O", "8f", 0.1855, 0.0766, 0.2037], ["N", "4e", 0, 0.2654, 0.25], ["N", "8f", 0.0619, 0.0783, 0.6154], ["N", "8f", 0.0796, 0.1725, 0.6913], ["N", "8f", 0.0968, 0.2628, 0.7592], ["N", "8f", 0.123, 0.1457, 0.2235], ["H", "4e", 0, 0.5939, 0.25], ["H", "8f", 0.126, 0.4877, 0.2604], ["H", "8f", 0.1557, 0.0031, 0.1712], ["H", "8f", 0.21, 0.3607, 0.1034], ["H", "8f", 0.2375, 0.3637, 0.3922], ["H", "8f", 0.2363, 0.2559, 0.7475]], "relaxed_in": "r²SCAN+rVV10", "starting_structure": "a measured one from the Crystallography Open Database"}, "values": {"anisotropy_constant_MJ_per_m3": 0.023, "anisotropy_energy_meV_per_magnetic_atom": 0.044, "easy_axis": "[0.01 0 1]", "hard_axis": "[302]", "direction_is_clear_of_the_known_error": false, "spin_magnetisation_T": 0.19}, "ground_state": {"method": "r²SCAN+rVV10", "program": "dft", "energy_above_hull_meV_per_atom": 364, "magnetic_order": "ferromagnetic", "kind_of_order_is_decided_in_this_method": false}, "notes_on_the_results": {"notes": ["Spin–orbit coupling is added to the collinear state by second variation. In r²SCAN the spin moments within atomic spheres are Mn 4.24, N4 0.03 μB. Without spin–orbit coupling, and on a rough k-mesh, the gap is about 1.7 eV.", "The easiest direction comes out as [0.01 0 1]. Spins along b cost 0.044 meV per magnetic atom more, and along [302], the hardest, 0.069. The barrier between the first two is K = 0.0229 MJ/m³. K is less than semilocal functionals usually miss by in an insulator, so which direction is easier isn't settled.", "In meV per magnetic atom, the energy along b less that along [0.01 0 1] is made of −0.011 from spin–orbit coupling in second variation and +0.054 from the dipolar fields between the atoms (without a sample's shape). Half the change in each element's spin–orbit energy is Mn −0.006, C +0.000, O +0.002, N −0.007, H +0.000. That splits what two elements cause together equally between them, and would add up to the first part if second order were exact.", "Orbital moments projected on orthogonalised (Löwdin) atomic orbitals are all under 0.002 μB.", "The anisotropy field 2|K|/M would be 0.302 T and the hardness 0.89, but no field, magnetic hardness or energy product is given as a value, since K's sign isn't settled.", "The dipolar part is summed over the spin density of the run without spin–orbit coupling. It leaves out each atom's field on itself, taking an atom to be all the points that lie nearest to it.", "In its projected form, r²SCAN sees the spin density only along the direction that is being tested, so a tilt of the spins away from that direction has no exchange field.", "By the DFT code's own check, second variation's spin–orbit part may be off even in sign, through terms of higher order in the coupling or too coarse a k-mesh.", "The finest k-mesh has 192 points, with a smearing of 0.05 eV. The directions are compared by their free energies at that smearing. The PAW data and the cutoff, of 594 eV, are the defaults of the DFT code.", "The remaining notes are on the crystal's structure and ground state.", "The magnetic order is undecided, since the lowest states are too close to rank with confidence."]}, "run_times": {"this_property": ["r²SCAN single point (64 atoms, 24 k-points, spin-polarised): 39 s on 8 vCPUs (Intel Xeon).", "NumPy and SciPy, dipolar sum over the spin density: 66 s on 8 vCPUs (Intel Xeon).", "r²SCAN single point with force-theorem magnetic anisotropy, continued from the converged state, 2 runs (64 atoms, 24 k-points, spin-polarised): 97 s and 6.0 min (192-point k-mesh for the non-self-consistent bands) on 8 vCPUs (Intel Xeon).", "Together these used 75 vCPU-minutes."]}}